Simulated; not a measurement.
{"material": "ErGa₂ on ZnO(000-1)", "family": "contacts to zinc oxide and gallium oxide", "design": {"semiconductor": "ZnO", "face": "(000-1)", "contact": "ErGa2"}, "name": "ErGa₂ on ZnO(000-1)", "semiconductor": "ZnO", "semiconductor_face": "(000-1)", "contact": "ErGa2", "contact_structure": "relaxed from COD 1525485", "contact_space_group": "P6/mmm", "spin": "none, so any magnetic order is left out", "terminating_element": null, "segregated_element": null, "method": "Periodic cells of alternating semiconductor and contact, each with two interfaces and its own orientation of the contact, which takes the strain. The learned potential PET-MAD chose each cell's endings and arrangement. Our DFT code then relaxed all but the semiconductor's middle in r²SCAN (PAW, 480 eV). That build's own runs of the bulk crystals set its energies and levels against tables of the crystals' lattices, energies of formation and HSE06 band edges. A barrier joins r²SCAN's Fermi level to the bulk's HSE06 band edges through the electrostatic potential in that middle, with spin–orbit coupling in the valence edge. It is the named face's, and the interface energy is the mean of that face's and the opposite one's. The interface energy is against the bulk semiconductor and the strained contact, whose strain energy is the learned potential's, at the chemical potentials given, which are in the middle of any range that is left free, and against the pure element for any added atoms. That with no reservoir has each cell at the potentials that favour it least, of those that the two crystals allow. A relaxation has settled once its forces are under 0.12 eV/Å and the next step promises under 0.03 eV, or once they are under 0.35 eV/Å and two steps have gained under 0.03 eV.", "check_against_measurements": {"summary": "This method failed its comparison with measurements on such contacts. Against published electron barriers of 28 contacts on ZnO and β-Ga₂O₃, it was 0.57 eV off (root mean square), and 0.28 eV too low on average. The difference between two contacts was 0.75 eV off, which is worse than the 0.25 eV of predicting none, as it makes barriers vary with the metal far more than measured ones do. Compounds and interface energies are unchecked. That comparison came before the search was made to favour stoichiometric faces, and a rerun of most of its cases was still worse than predicting none. The calculated gaps of ZnO and β-Ga₂O₃ are only 2.50 and 4.19 eV, against a measured 3.35 (as quoted in Allen's thesis, University of Canterbury, 2008) and 4.88 (as quoted by Mock et al., Physical Review B 96, 245205, 2017), so hole barriers are probably too low. So these values are this method's, and aren't known to be a real contact's.", "properties": {}}, "notes": ["on this polar face the barrier is rough, as the potential's slope in the semiconductor's middle is followed in a straight line to the face", "the 4f electrons of Er are held in the core, as for a trivalent atom", "every interface is clean and at 0 K; the search lets the outer 3 to 4 Å of each crystal mix, which for a reactive metal can take up most or all of the contact, as that may be only 11 Å thick", "the search is short and can miss the lowest arrangement, and the barriers have no image lowering or band bending", "the k-mesh is shifted to leave out the zone's centre, so states at a band's very edge aren't sampled; a negative barrier means that the Fermi level lies in the band, and its size is rough", "VASP supplied the band edges' small steps from the k-mesh to the true extrema, and the spin–orbit shift", "the learned potential was given Y in place of Er", "in choosing the cells, any more or less O than a stoichiometric face has was priced at whichever end of the semiconductor's range of chemical potentials favours it least", "the search could add or remove outer atoms, so the element that meets the contact needn't be the one that usually ends this face"], "caution": "Some of these results are doubtful; see the notes after them.", "electron_barrier_eV": null, "hole_barrier_eV": null, "hse06_band_gap_eV": 2.5, "interface_energy_J_per_m2": -3.23, "interface_energy_with_no_reservoir_J_per_m2": -0.51, "values_are": "means over the cells", "cells_without_a_result": 0, "barrier_standard_error_eV": null, "barrier_standard_error_is": null, "chemical_potentials_against_the_elements_eV": {"Zn": -1.64, "O": -1.64, "Er": -1.08, "Ga": -0.54}, "cells": [{"contact_face": "(0001)", "contact_strains_percent": [3.2, 3.2], "area_angstrom2": 63.6, "formula": "Er18Ga24O64Zn55", "electron_barrier_eV": null, "hole_barrier_eV": null, "interface_energy_J_per_m2": -3.35, "rough_electron_barrier_at_the_opposite_face_eV": null, "depth_of_the_deepest_atom_whose_bonding_differs_from_the_bulks_angstrom": 5.3, "k_mesh": [4, 4, 1], "largest_force_eV_per_angstrom": 0.089, "relaxation_settled": true, "thickest_mixed_layer_angstrom": 2.4, "contact_atoms": 42, "contact_atoms_over_3.6_angstrom_from_the_semiconductors": 18, "structure_from_the_learned_potential": {"lattice_angstrom": [[6.478, 5.61, 0.0], [-8.097, 2.805, 0.0], [1.354, 4.036, 36.659]], "species": ["Ga", "Ga", "Ga", "Ga", "Ga", "Ga", "Ga", "Ga", "O", "Er", "O", "Er", "O", "O", "Er", "O", "Er", "O", "O", "O", "Er", "Er", "O", "O", "Zn", "Zn", "O", "O", "O", "Zn", "Zn", "O", "Zn", "Zn", "Zn", "Zn", "Zn", "Zn", "Zn", "Zn", "Zn", "Zn", "O", "O", "O", "O", "O", "O", "O", "Zn", "Zn", "Zn", "Zn", "Zn", "Zn", "Zn", "O", "O", "O", "O", "O", "O", "O", "Zn", "Zn", "Zn", "Zn", "Zn", "Zn", "Zn", "O", "O", "O", "O", "O", "O", "O", "Zn", "Zn", "Zn", "Zn", "Zn", "Zn", "Zn", "O", "O", "O", "O", "O", "O", "O", "Zn", "Zn", "Zn", "Zn", "Zn", "Zn", "Zn", "O", "O", "O", "O", "O", "O", "O", "Zn", "Zn", "Zn", "Zn", "Zn", "Zn", "Zn", "O", "O", "O", "O", "O", "O", "O", "Zn", "Zn", "Zn", "Zn", "Zn", "Zn", "O", "O", "O", "O", "O", "O", "O", "Er", "Er", "Er", "Er", "O", "Ga", "Ga", "Ga", "Ga", "Ga", "Ga", "Ga", "Ga", "Er", "Er", "Er", "Er", "Ga", "Ga", "Ga", "Ga", "Ga", "Ga", "Ga", "Ga", "Er", "Er", "Er", "Er"], "cartesian_positions_angstrom": [[1.222, 2.215, -14.667], [-0.375, 4.015, -14.03], [-2.84, 3.643, -14.462], [-3.654, 1.271, -14.358], [4.512, 5.068, -14.296], [3.572, 2.716, -14.098], [0.542, -0.069, -13.885], [0.411, 6.328, -14.147], [4.726, 5.141, -11.365], [5.756, 3.073, -11.854], [3.436, 2.746, -12.107], [-1.949, 1.774, -11.782], [1.064, -0.006, -12.016], [0.032, 4.989, -12.317], [2.327, 4.78, -11.548], [-2.584, 3.832, -11.036], [-4.88, 3.401, -11.447], [-3.994, 1.354, -11.349], [-0.809, 1.928, -9.92], [6.639, 3.389, -9.852], [-0.812, 4.088, -9.388], [0.188, -0.008, -10.003], [1.454, 4.162, -9.635], [2.199, 0.98, -9.56], [1.917, 2.62, -8.413], [4.059, 4.587, -7.925], [-0.1, 5.26, -7.456], [-3.304, 5.701, -7.421], [-1.844, 3.011, -7.593], [-5.742, 2.949, -7.747], [1.767, 5.155, -7.794], [-7.645, 2.687, -7.585], [-3.59, 3.756, -7.372], [-1.544, 6.422, -7.807], [-1.927, 1.252, -8.301], [-4.893, 2.796, -5.434], [-3.268, 5.697, -5.346], [-1.539, 2.798, -5.577], [0.002, 5.521, -5.47], [0.029, 0.055, -5.578], [1.657, 2.8, -5.831], [3.164, 5.637, -5.625], [-6.479, 3.798, -4.91], [3.178, 3.782, -4.908], [-3.204, 3.75, -4.953], [-1.588, 6.575, -4.944], [-1.656, 0.913, -5.006], [0.059, 3.658, -4.922], [1.587, 6.552, -4.886], [-6.478, 3.74, -2.929], [3.239, 3.74, -2.929], [-3.239, 3.74, -2.929], [-1.619, 6.545, -2.929], [-1.619, 0.935, -2.929], [0.0, 3.74, -2.929], [1.619, 6.545, -2.929], [-4.858, 2.805, -2.296], [-3.239, 5.61, -2.296], [-1.619, 2.805, -2.296], [0.0, 5.61, -2.296], [0.0, 0.0, -2.296], [1.619, 2.805, -2.296], [3.239, 5.61, -2.296], [-4.858, 2.805, -0.316], [-3.239, 5.61, -0.316], [-1.619, 2.805, -0.316], [0.0, 5.61, -0.316], [0.0, 0.0, -0.316], [1.619, 2.805, -0.316], [3.239, 5.61, -0.316], [-6.478, 3.74, 0.316], [3.239, 3.74, 0.316], [-3.239, 3.74, 0.316], [-1.619, 6.545, 0.316], [-1.619, 0.935, 0.316], [0.0, 3.74, 0.316], [1.619, 6.545, 0.316], [-6.478, 3.74, 2.296], [3.239, 3.74, 2.296], [-3.239, 3.74, 2.296], [-1.619, 6.545, 2.296], [-1.619, 0.935, 2.296], [0.0, 3.74, 2.296], [1.619, 6.545, 2.296], [-4.858, 2.805, 2.929], [-3.239, 5.61, 2.929], [-1.619, 2.805, 2.929], [0.0, 5.61, 2.929], [0.0, 0.0, 2.929], [1.619, 2.805, 2.929], [3.239, 5.61, 2.929], [-4.868, 2.8, 4.89], [-3.224, 5.604, 4.891], [-1.618, 2.794, 4.897], [-0.005, 5.613, 4.888], [-0.016, -0.01, 4.891], [1.626, 2.795, 4.889], [3.236, 5.62, 4.89], [-6.493, 3.729, 5.554], [3.248, 3.744, 5.528], [-3.246, 3.731, 5.543], [-1.621, 6.547, 5.571], [-1.622, 0.929, 5.585], [0.007, 3.734, 5.519], [1.619, 6.545, 5.553], [3.285, 3.76, 7.463], [-1.625, 0.926, 7.537], [-6.528, 3.713, 7.497], [-3.269, 3.707, 7.489], [1.524, 6.523, 7.507], [-1.556, 6.493, 7.535], [0.059, 3.816, 7.465], [1.662, 2.796, 8.089], [-1.586, 2.816, 8.115], [-3.231, 5.589, 8.149], [-0.002, 5.587, 8.223], [-4.896, 2.797, 8.175], [3.211, 5.629, 8.198], [-1.659, 8.387, 8.267], [1.844, 2.828, 9.991], [-1.367, 3.252, 9.937], [-3.195, 5.543, 10.069], [-4.986, 2.791, 10.099], [2.834, 5.619, 10.057], [-1.566, 8.236, 10.177], [-3.183, 3.645, 10.648], [3.359, 3.845, 10.777], [-6.552, 3.792, 10.81], [0.275, 3.646, 10.862], [-1.833, 6.536, 11.173], [-1.512, 0.918, 11.551], [1.739, 6.726, 11.185], [-0.041, 5.503, 12.092], [0.359, 1.906, 12.483], [4.523, 4.513, 12.561], [-3.069, 2.445, 12.486], [-1.195, 3.528, 12.936], [-4.605, 4.822, 14.382], [1.791, 3.847, 14.526], [-1.361, 7.674, 14.537], [2.628, 6.151, 14.692], [-0.735, 3.495, 14.892], [-5.439, 2.508, 14.812], [-1.432, 1.034, 15.242], [-2.292, 5.432, 15.204], [0.29, 5.784, 16.66], [3.991, 4.321, 16.729], [-3.19, 2.992, 16.707], [1.119, 1.633, 16.632], [1.738, 3.905, 18.622], [-2.262, 5.358, 18.443], [-1.451, 1.095, 18.397], [-5.531, 2.51, 18.553], [2.588, 6.256, 18.925], [-1.459, 7.693, 18.913], [-0.675, 3.43, 18.766], [-4.715, 4.846, 18.801], [0.1, 5.725, 20.617], [4.196, 4.289, 20.627], [-3.075, 3.067, 20.599], [1.017, 1.659, 20.71]]}, "structure_relaxed_in_r2scan": {"lattice_angstrom": [[6.478, 5.61, 0.0], [-8.097, 2.805, 0.0], [1.322, 3.853, 36.204]], "species": ["Ga", "Ga", "Ga", "Ga", "Ga", "Ga", "Ga", "Ga", "O", "Er", "O", "Er", "O", "O", "Er", "O", "Er", "O", "O", "O", "Er", "Er", "O", "O", "Zn", "Zn", "O", "O", "O", "Zn", "Zn", "O", "Zn", "Zn", "Zn", "Zn", "Zn", "Zn", "Zn", "Zn", "Zn", "Zn", "O", "O", "O", "O", "O", "O", "O", "Zn", "Zn", "Zn", "Zn", "Zn", "Zn", "Zn", "O", "O", "O", "O", "O", "O", "O", "Zn", "Zn", "Zn", "Zn", "Zn", "Zn", "Zn", "O", "O", "O", "O", "O", "O", "O", "Zn", "Zn", "Zn", "Zn", "Zn", "Zn", "Zn", "O", "O", "O", "O", "O", "O", "O", "Zn", "Zn", "Zn", "Zn", "Zn", "Zn", "Zn", "O", "O", "O", "O", "O", "O", "O", "Zn", "Zn", "Zn", "Zn", "Zn", "Zn", "Zn", "O", "O", "O", "O", "O", "O", "O", "Zn", "Zn", "Zn", "Zn", "Zn", "Zn", "O", "O", "O", "O", "O", "O", "O", "Er", "Er", "Er", "Er", "O", "Ga", "Ga", "Ga", "Ga", "Ga", "Ga", "Ga", "Ga", "Er", "Er", "Er", "Er", "Ga", "Ga", "Ga", "Ga", "Ga", "Ga", "Ga", "Ga", "Er", "Er", "Er", "Er"], "cartesian_positions_angstrom": [[1.17, 2.355, -14.478], [-0.284, 4.266, -13.627], [-2.768, 3.756, -14.177], [-3.771, 1.393, -13.917], [4.526, 5.177, -14.101], [3.552, 2.799, -13.922], [0.551, 0.018, -13.742], [0.364, 6.533, -14.548], [4.743, 5.213, -11.293], [5.604, 3.09, -11.682], [3.414, 2.779, -11.882], [-1.834, 1.869, -11.714], [1.115, -0.007, -11.923], [0.126, 4.461, -11.761], [2.399, 4.732, -11.428], [-2.658, 3.794, -10.937], [-4.877, 3.414, -11.423], [-3.951, 1.364, -11.789], [-0.608, 2.014, -9.967], [6.644, 3.406, -9.856], [-0.567, 4.178, -9.534], [0.22, 0.008, -9.944], [1.718, 4.188, -9.475], [2.252, 0.894, -9.541], [1.938, 2.545, -8.3], [4.09, 4.816, -7.9], [-0.08, 5.328, -7.518], [-3.409, 5.786, -7.442], [-1.774, 3.15, -7.66], [-5.716, 2.902, -7.708], [1.769, 5.042, -7.561], [-7.604, 2.611, -7.573], [-3.558, 3.793, -7.481], [-1.621, 6.365, -7.835], [-1.754, 1.393, -8.361], [-4.836, 2.797, -5.45], [-3.298, 5.693, -5.385], [-1.531, 2.809, -5.636], [-0.012, 5.539, -5.499], [0.038, 0.05, -5.596], [1.644, 2.77, -5.82], [3.142, 5.585, -5.609], [-6.463, 3.763, -4.896], [3.166, 3.727, -4.854], [-3.173, 3.761, -4.936], [-1.607, 6.569, -4.938], [-1.652, 0.915, -5.014], [0.049, 3.671, -4.916], [1.57, 6.562, -4.864], [-6.478, 3.74, -2.929], [3.239, 3.74, -2.929], [-3.239, 3.74, -2.929], [-1.619, 6.545, -2.929], [-1.619, 0.935, -2.929], [0.0, 3.74, -2.929], [1.619, 6.545, -2.929], [-4.858, 2.805, -2.296], [-3.239, 5.61, -2.296], [-1.619, 2.805, -2.296], [0.0, 5.61, -2.296], [0.0, 0.0, -2.296], [1.619, 2.805, -2.296], [3.239, 5.61, -2.296], [-4.858, 2.805, -0.316], [-3.239, 5.61, -0.316], [-1.619, 2.805, -0.316], [0.0, 5.61, -0.316], [0.0, 0.0, -0.316], [1.619, 2.805, -0.316], [3.239, 5.61, -0.316], [-6.478, 3.74, 0.316], [3.239, 3.74, 0.316], [-3.239, 3.74, 0.316], [-1.619, 6.545, 0.316], [-1.619, 0.935, 0.316], [0.0, 3.74, 0.316], [1.619, 6.545, 0.316], [-6.478, 3.74, 2.296], [3.239, 3.74, 2.296], [-3.239, 3.74, 2.296], [-1.619, 6.545, 2.296], [-1.619, 0.935, 2.296], [0.0, 3.74, 2.296], [1.619, 6.545, 2.296], [-4.858, 2.805, 2.929], [-3.239, 5.61, 2.929], [-1.619, 2.805, 2.929], [0.0, 5.61, 2.929], [0.0, 0.0, 2.929], [1.619, 2.805, 2.929], [3.239, 5.61, 2.929], [-4.864, 2.811, 4.899], [-3.219, 5.608, 4.901], [-1.616, 2.799, 4.906], [-0.002, 5.623, 4.897], [-0.013, -0.002, 4.902], [1.635, 2.8, 4.898], [3.241, 5.628, 4.899], [-6.49, 3.734, 5.558], [3.256, 3.752, 5.526], [-3.24, 3.736, 5.553], [-1.618, 6.553, 5.569], [-1.619, 0.935, 5.587], [0.011, 3.741, 5.504], [1.622, 6.554, 5.545], [3.304, 3.783, 7.47], [-1.616, 0.942, 7.552], [-6.518, 3.732, 7.515], [-3.256, 3.718, 7.512], [1.534, 6.552, 7.509], [-1.554, 6.515, 7.548], [0.074, 3.827, 7.456], [1.679, 2.82, 8.091], [-1.562, 2.834, 8.129], [-3.222, 5.602, 8.167], [0.006, 5.6, 8.207], [-4.888, 2.816, 8.196], [3.212, 5.651, 8.204], [-1.65, 8.402, 8.279], [1.868, 2.88, 9.994], [-1.322, 3.287, 9.946], [-3.183, 5.554, 10.091], [-4.985, 2.83, 10.134], [2.805, 5.652, 10.059], [-1.577, 8.302, 10.196], [-3.148, 3.643, 10.658], [3.395, 3.899, 10.776], [-6.56, 3.862, 10.8], [0.317, 3.707, 10.885], [-1.816, 6.567, 11.177], [-1.448, 0.949, 11.602], [1.709, 6.751, 11.176], [-0.054, 5.567, 12.066], [0.372, 1.961, 12.462], [4.556, 4.555, 12.52], [-3.01, 2.501, 12.494], [-1.14, 3.563, 12.896], [-4.653, 4.789, 14.239], [1.798, 3.8, 14.802], [-1.361, 7.619, 14.501], [2.591, 6.119, 14.536], [-0.76, 3.448, 14.877], [-5.45, 2.476, 14.784], [-1.485, 0.975, 15.123], [-2.374, 5.376, 15.12], [0.211, 5.768, 16.577], [4.055, 4.333, 16.712], [-3.17, 2.912, 16.676], [1.048, 1.516, 16.574], [1.717, 3.855, 18.482], [-2.299, 5.281, 18.439], [-1.484, 1.066, 18.508], [-5.543, 2.464, 18.421], [2.532, 6.201, 18.796], [-1.462, 7.62, 18.447], [-0.675, 3.405, 18.424], [-4.743, 4.793, 18.799], [0.015, 5.696, 20.529], [4.298, 4.371, 20.466], [-2.969, 2.95, 20.474], [0.803, 1.526, 20.522]]}}, {"contact_face": "(10-11)", "contact_strains_percent": [4.5, -3.3], "area_angstrom2": 45.4, "formula": "Er14Ga20O47Zn40", "electron_barrier_eV": null, "hole_barrier_eV": null, "interface_energy_J_per_m2": -3.12, "rough_electron_barrier_at_the_opposite_face_eV": null, "depth_of_the_deepest_atom_whose_bonding_differs_from_the_bulks_angstrom": 5.2, "k_mesh": [6, 4, 1], "largest_force_eV_per_angstrom": 0.048, "relaxation_settled": true, "thickest_mixed_layer_angstrom": 2.1, "contact_atoms": 34, "contact_atoms_over_3.6_angstrom_from_the_semiconductors": 18, "structure_from_the_learned_potential": {"lattice_angstrom": [[4.858, 2.805, 0.0], [-6.478, 5.61, 0.0], [-1.719, 1.631, 38.806]], "species": ["Ga", "Ga", "Ga", "Ga", "Er", "Ga", "O", "Er", "Ga", "O", "O", "O", "O", "O", "Er", "Er", "Er", "O", "O", "O", "O", "O", "Zn", "Zn", "Zn", "Zn", "Zn", "Zn", "Zn", "Zn", "Zn", "Zn", "O", "O", "O", "O", "O", "Zn", "Zn", "Zn", "Zn", "Zn", "O", "O", "O", "O", "O", "Zn", "Zn", "Zn", "Zn", "Zn", "O", "O", "O", "O", "O", "Zn", "Zn", "Zn", "Zn", "Zn", "O", "O", "O", "O", "O", "Zn", "Zn", "Zn", "Zn", "Zn", "O", "O", "O", "O", "O", "Zn", "Zn", "Zn", "Zn", "Zn", "O", "O", "O", "O", "O", "Zn", "Zn", "Zn", "Zn", "Zn", "O", "O", "O", "O", "O", "Er", "Er", "Er", "O", "Ga", "Ga", "Ga", "Ga", "Er", "Er", "Ga", "Ga", "Ga", "Ga", "Er", "Er", "Ga", "Ga", "Ga", "Ga", "Er", "Er", "Ga", "Ga"], "cartesian_positions_angstrom": [[-2.105, 2.702, -15.293], [-5.044, 5.677, -15.11], [0.206, 6.01, -14.926], [-0.885, 0.602, -14.372], [1.056, 3.107, -14.492], [-0.055, 5.175, -12.693], [0.74, 3.477, -12.347], [-3.708, 5.852, -12.366], [-0.84, 0.684, -11.872], [-1.682, 5.261, -11.724], [-4.07, 3.753, -11.667], [0.927, 0.608, -11.08], [-3.053, 7.462, -11.005], [-1.738, 1.534, -10.323], [1.379, 2.801, -10.314], [-2.222, 3.644, -10.247], [-0.892, 6.892, -10.214], [-0.157, 4.362, -9.721], [-3.849, 4.651, -9.156], [1.78, 2.692, -7.943], [-6.302, 5.642, -7.674], [-1.741, 2.931, -7.617], [3.423, 3.841, -8.179], [-4.345, 6.271, -7.819], [-0.266, 4.32, -7.804], [-3.664, 3.636, -7.498], [-1.781, 6.43, -7.342], [-3.322, 5.59, -5.586], [-1.613, 2.809, -5.52], [0.011, 5.569, -5.525], [0.014, 0.056, -5.518], [1.633, 2.804, -5.726], [1.601, 1.0, -4.924], [-3.225, 3.74, -4.88], [-1.623, 6.56, -4.94], [3.214, 3.735, -5.01], [0.037, 3.695, -4.952], [1.619, 0.935, -2.929], [-3.239, 3.74, -2.929], [-1.619, 6.545, -2.929], [3.239, 3.74, -2.929], [0.0, 3.74, -2.929], [-3.239, 5.61, -2.296], [-1.619, 2.805, -2.296], [0.0, 5.61, -2.296], [0.0, 0.0, -2.296], [1.619, 2.805, -2.296], [-3.239, 5.61, -0.316], [-1.619, 2.805, -0.316], [0.0, 5.61, -0.316], [0.0, 0.0, -0.316], [1.619, 2.805, -0.316], [1.619, 0.935, 0.316], [-3.239, 3.74, 0.316], [-1.619, 6.545, 0.316], [3.239, 3.74, 0.316], [0.0, 3.74, 0.316], [1.619, 0.935, 2.296], [-3.239, 3.74, 2.296], [-1.619, 6.545, 2.296], [3.239, 3.74, 2.296], [0.0, 3.74, 2.296], [-3.239, 5.61, 2.929], [-1.619, 2.805, 2.929], [0.0, 5.61, 2.929], [0.0, 0.0, 2.929], [1.619, 2.805, 2.929], [-3.249, 5.603, 4.89], [-1.614, 2.806, 4.889], [-0.01, 5.602, 4.884], [0.001, -0.004, 4.888], [1.626, 2.805, 4.888], [1.615, 0.938, 5.558], [-3.245, 3.728, 5.542], [-1.627, 6.54, 5.551], [3.245, 3.742, 5.558], [0.008, 3.738, 5.562], [-3.27, 3.697, 7.482], [-1.65, 6.525, 7.494], [3.268, 3.757, 7.502], [1.607, 0.945, 7.504], [0.034, 3.74, 7.508], [-3.269, 5.57, 8.145], [-1.609, 2.834, 8.163], [-1.616, 8.394, 8.189], [1.66, 2.814, 8.199], [-0.038, 5.602, 8.21], [-3.361, 5.392, 10.054], [-1.579, 2.961, 10.085], [-1.582, 8.308, 10.12], [1.856, 2.847, 10.13], [-0.183, 5.606, 10.147], [3.424, 3.939, 10.885], [-4.838, 6.535, 10.868], [-1.85, 6.468, 10.865], [-3.325, 3.576, 10.887], [0.174, 3.729, 10.94], [0.119, 1.827, 12.45], [1.436, 4.864, 12.636], [-3.109, 6.657, 12.774], [2.052, 2.748, 12.912], [-5.558, 5.08, 14.095], [-1.414, 3.797, 14.181], [0.89, 3.471, 15.428], [-2.059, 6.317, 15.672], [-1.089, 0.977, 15.977], [-3.965, 3.609, 16.06], [1.933, 1.151, 16.003], [-1.088, 4.249, 16.738], [-5.324, 5.679, 18.165], [-2.158, 2.807, 18.353], [0.887, 3.191, 18.664], [-2.414, 6.038, 18.781], [3.872, 3.592, 19.131], [0.578, 6.439, 19.216], [2.85, 2.297, 20.933], [-0.364, 5.126, 21.054], [-2.218, 2.738, 21.428], [-5.452, 5.588, 21.295], [0.754, 3.052, 21.912], [-2.521, 5.934, 22.048]]}, "structure_relaxed_in_r2scan": {"lattice_angstrom": [[4.858, 2.805, 0.0], [-6.478, 5.61, 0.0], [-1.709, 1.677, 38.646]], "species": ["Ga", "Ga", "Ga", "Ga", "Er", "Ga", "O", "Er", "Ga", "O", "O", "O", "O", "O", "Er", "Er", "Er", "O", "O", "O", "O", "O", "Zn", "Zn", "Zn", "Zn", "Zn", "Zn", "Zn", "Zn", "Zn", "Zn", "O", "O", "O", "O", "O", "Zn", "Zn", "Zn", "Zn", "Zn", "O", "O", "O", "O", "O", "Zn", "Zn", "Zn", "Zn", "Zn", "O", "O", "O", "O", "O", "Zn", "Zn", "Zn", "Zn", "Zn", "O", "O", "O", "O", "O", "Zn", "Zn", "Zn", "Zn", "Zn", "O", "O", "O", "O", "O", "Zn", "Zn", "Zn", "Zn", "Zn", "O", "O", "O", "O", "O", "Zn", "Zn", "Zn", "Zn", "Zn", "O", "O", "O", "O", "O", "Er", "Er", "Er", "O", "Ga", "Ga", "Ga", "Ga", "Er", "Er", "Ga", "Ga", "Ga", "Ga", "Er", "Er", "Ga", "Ga", "Ga", "Ga", "Er", "Er", "Ga", "Ga"], "cartesian_positions_angstrom": [[-2.181, 2.472, -15.389], [-5.08, 5.57, -15.045], [0.214, 5.905, -14.889], [-0.944, 0.463, -14.292], [0.973, 2.981, -14.361], [0.04, 5.173, -12.604], [0.79, 3.452, -12.291], [-3.644, 5.911, -12.299], [-0.786, 0.798, -11.821], [-1.632, 5.289, -11.671], [-3.98, 3.798, -11.647], [1.0, 0.671, -11.034], [-2.982, 7.533, -11.019], [-1.743, 1.605, -10.288], [1.462, 2.824, -10.242], [-2.186, 3.725, -10.15], [-0.856, 6.95, -10.292], [-0.07, 4.274, -9.725], [-3.92, 4.617, -9.129], [1.898, 2.608, -7.962], [-6.379, 5.737, -7.556], [-1.727, 3.021, -7.634], [3.413, 3.933, -8.176], [-4.428, 6.191, -7.764], [-0.39, 4.599, -7.862], [-3.643, 3.686, -7.422], [-1.925, 6.535, -7.645], [-3.292, 5.614, -5.596], [-1.615, 2.806, -5.543], [0.007, 5.546, -5.534], [0.014, 0.036, -5.501], [1.625, 2.799, -5.775], [1.592, 1.014, -4.892], [-3.213, 3.744, -4.862], [-1.616, 6.54, -4.923], [3.198, 3.731, -4.992], [0.033, 3.668, -4.931], [1.619, 0.935, -2.929], [-3.239, 3.74, -2.929], [-1.619, 6.545, -2.929], [3.239, 3.74, -2.929], [0.0, 3.74, -2.929], [-3.239, 5.61, -2.296], [-1.619, 2.805, -2.296], [0.0, 5.61, -2.296], [0.0, 0.0, -2.296], [1.619, 2.805, -2.296], [-3.239, 5.61, -0.316], [-1.619, 2.805, -0.316], [0.0, 5.61, -0.316], [0.0, 0.0, -0.316], [1.619, 2.805, -0.316], [1.619, 0.935, 0.316], [-3.239, 3.74, 0.316], [-1.619, 6.545, 0.316], [3.239, 3.74, 0.316], [0.0, 3.74, 0.316], [1.619, 0.935, 2.296], [-3.239, 3.74, 2.296], [-1.619, 6.545, 2.296], [3.239, 3.74, 2.296], [0.0, 3.74, 2.296], [-3.239, 5.61, 2.929], [-1.619, 2.805, 2.929], [0.0, 5.61, 2.929], [0.0, 0.0, 2.929], [1.619, 2.805, 2.929], [-3.253, 5.601, 4.9], [-1.617, 2.806, 4.901], [-0.012, 5.601, 4.895], [-0.001, -0.005, 4.9], [1.624, 2.804, 4.9], [1.613, 0.936, 5.564], [-3.25, 3.727, 5.549], [-1.631, 6.537, 5.553], [3.242, 3.741, 5.559], [0.006, 3.736, 5.565], [-3.283, 3.697, 7.502], [-1.664, 6.518, 7.508], [3.26, 3.757, 7.516], [1.603, 0.943, 7.525], [0.027, 3.742, 7.524], [-3.28, 5.564, 8.179], [-1.617, 2.834, 8.174], [-1.624, 8.39, 8.2], [1.653, 2.813, 8.219], [-0.054, 5.601, 8.232], [-3.384, 5.387, 10.098], [-1.596, 2.962, 10.099], [-1.601, 8.308, 10.131], [1.834, 2.851, 10.152], [-0.218, 5.612, 10.175], [3.419, 3.944, 10.885], [-4.868, 6.542, 10.877], [-1.889, 6.481, 10.908], [-3.35, 3.549, 10.886], [0.146, 3.728, 10.951], [0.103, 1.823, 12.434], [1.403, 4.838, 12.612], [-3.148, 6.711, 12.775], [1.997, 2.762, 12.835], [-5.545, 5.11, 14.088], [-1.416, 3.78, 14.156], [0.937, 3.472, 15.428], [-2.032, 6.268, 15.56], [-1.026, 0.973, 15.999], [-3.93, 3.617, 16.02], [1.988, 1.176, 15.994], [-1.047, 4.265, 16.706], [-5.236, 5.728, 18.183], [-2.125, 2.821, 18.305], [0.901, 3.21, 18.669], [-2.378, 6.075, 18.719], [3.866, 3.552, 19.029], [0.572, 6.394, 19.109], [2.908, 2.319, 20.923], [-0.3, 5.172, 21.07], [-2.152, 2.722, 21.323], [-5.426, 5.639, 21.206], [0.708, 2.986, 21.74], [-2.519, 5.887, 21.979]]}}], "notes_on_the_results": {"why_null": "Values of electron_barrier_eV, hole_barrier_eV, barrier_standard_error_eV, barrier_standard_error_is and rough_electron_barrier_at_the_opposite_face_eV that aren't known to be sound are left out.", "notes": ["in cells 1 and 2 one or more of the contact's atoms have at least four O neighbours, as in their oxide, which the mixed layer's thickness can miss; the barrier is that of this reacted interface", "in cells 1 and 2 the two interfaces together hold much more O than the semiconductor's formula gives, as the search could add and remove atoms; a real contact with less O to draw on could have another barrier", "in all of its cells the two crystals have mixed, so the interface isn't abrupt: the barrier there is that of the mixed layer found, and not of the contact's own crystal and face, and the interface energy includes the heat of that reaction, as far as this thin cell and short search let it go", "the search could add or remove atoms at the chemical potentials given, as if from a reservoir, and the interface energy includes what that gained; had the two crystals been their only source, with pure elements left over, the same cells would give −0.51 J/m², or less if those elements reacted in turn", "the bulk lattices, and any relaxation that isn't's, with its printed forces, are from older builds, which hold a lanthanide's 4f shell in the core by other PAW files: pslibrary's, with an added f projector"]}, "run_times": ["structure search with the learned potential PET-MAD, 5 runs (121 to 188 atoms): 572 to 944 s each on 16 vCPUs (AMD EPYC).", "r²SCAN relaxation in our DFT code, 2 runs (121 to 161 atoms): 209 to 679 s each on 16 vCPUs (Intel Xeon).", "r²SCAN single point of a contact's cell in our DFT code (161 atoms): 106 s on 32 vCPUs (AMD EPYC).", "r²SCAN single point of the bulk semiconductor in our DFT code (4 atoms): 3 s on 16 vCPUs (AMD EPYC).", "r²SCAN single points of the bulk references in our DFT code, 6 runs (2 to 4 atoms): 3 to 8 s each on 8 vCPUs (AMD EPYC, Intel Xeon).", "r²SCAN single point of a contact's cell in our DFT code (121 atoms): 369 s on 16 vCPUs (Intel Xeon)."]}